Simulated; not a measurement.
{"material": "VIr on Cd₂SeTe(001)", "family": "metallic compounds on III–V and II–VI semiconductors", "design": {"semiconductor": "Cd2SeTe", "face": "(001)", "contact": "VIr"}, "name": "VIr on Cd₂SeTe(001)", "semiconductor": "Cd2SeTe", "semiconductor_face": "(001)", "contact": "VIr", "contact_structure": "relaxed from COD 2310206", "contact_space_group": "Cmmm", "spin": "none, so any magnetic order is left out", "terminating_element": null, "segregated_element": null, "method": "Periodic cells of alternating semiconductor and contact, each with two interfaces and its own orientation of the contact, which takes the strain. The learned potential PET-MAD chose each cell's endings and arrangement. Our DFT code then relaxed all but the semiconductor's middle in r²SCAN (PAW, 480 eV). A barrier joins r²SCAN's Fermi level to the bulk's HSE06 band edges through the electrostatic potential in that middle, with spin–orbit coupling in the valence edge. It and the interface energy are means of the cell's two interfaces. The interface energy is against the bulk semiconductor and the strained contact, whose strain energy is the learned potential's, at the chemical potentials given, which are in the middle of any range that is left free, and against the pure element for any added atoms. That with no reservoir has each cell at the potentials that favour it least, of those that the two crystals allow with the difference between the two mixed elements held as given. A relaxation has settled once its forces are under 0.12 eV/Å and the next step promises under 0.03 eV, or once they are under 0.35 eV/Å and two steps have gained under 0.03 eV.", "check_against_measurements": {"summary": "This method failed its comparison with measurements on such contacts. Against 47 published barriers of cleanly laid contacts on III–V crystals, nearly all pure metals and two on an antimony-covered face, it was 0.30 eV off (root mean square), and 0.19 eV too low on average. The difference between two contacts on one crystal was 0.22 eV off, which is worse than the 0.17 eV of predicting none, though the difference between two semiconductors under one metal did beat that. These compounds, the ordered alloys and interface energies are unchecked. So these values are this method's, and aren't known to be a real contact's.", "properties": {}}, "notes": ["with one cell, the barrier is that of the arrangement found, and another search could give a different one", "every interface is clean and at 0 K; the search lets the outer 3 to 4 Å of each crystal mix, which for a reactive metal can take up most or all of the contact, as that may be only 11 Å thick", "the search is short and can miss the lowest arrangement, and the barriers have no image lowering or band bending", "the k-mesh is shifted to leave out the zone's centre, so states at a band's very edge aren't sampled; a negative barrier means that the Fermi level lies in the band, and its size is rough", "VASP supplied the band edges' small steps from the k-mesh to the true extrema, and the spin–orbit shift", "the two mixed elements' chemical potentials differ as the energies of formation of CdSe and CdTe do, or as nearly as the contact allows", "Cd₂SeTe is an ordered crystal, which stands for the alloy with equal parts", "a parent compound's calculated gap is 0.2 to 0.4 eV too narrow, so this crystal's is probably narrower than the real alloy's", "the comparison with measurements above has no II–VI crystal; in a separate one, electron barriers on ZnS, ZnTe and CdTe were nearly 0.4 eV too low"], "caution": "Some of these results are doubtful; see the notes after them.", "electron_barrier_eV": 0.34, "hole_barrier_eV": 0.76, "hse06_band_gap_eV": 1.1, "interface_energy_J_per_m2": 1.37, "interface_energy_with_no_reservoir_J_per_m2": 1.59, "values_are": "means over the cells", "cells_without_a_result": 0, "barrier_standard_error_eV": 0.4, "barrier_standard_error_is": "from the difference between a cell's two interfaces", "chemical_potentials_against_the_elements_eV": {"Cd": -0.55, "Se": -0.95, "Te": -0.55, "V": -0.61, "Ir": -0.61}, "cells": [{"contact_face": "(010)", "contact_strains_percent": [1.2, -0.9], "area_angstrom2": 81.0, "formula": "Cd37Ir40Se22Te19V40", "electron_barrier_eV": 0.34, "hole_barrier_eV": 0.76, "interface_energy_J_per_m2": 1.37, "rough_electron_barriers_at_the_semiconductors_upper_and_lower_faces_from_the_field_in_its_middle_eV": [0.74, -0.07], "k_mesh": [4, 2, 1], "largest_force_eV_per_angstrom": 0.112, "relaxation_settled": true, "thickest_mixed_layer_angstrom": 0.0, "contact_atoms": 80, "contact_atoms_over_3.6_angstrom_from_the_semiconductors": 51, "structure_from_the_learned_potential": {"lattice_angstrom": [[4.5, 4.501, 0.0], [-9.0, 9.002, 0.0], [0.477, -3.984, 43.255]], "species": ["Ir", "Ir", "Ir", "Ir", "Ir", "Ir", "Ir", "Ir", "Ir", "Ir", "V", "V", "V", "V", "V", "V", "V", "V", "V", "V", "Se", "Se", "Se", "Se", "Se", "Se", "Cd", "Cd", "Cd", "Cd", "Te", "Te", "Te", "Te", "Cd", "Cd", "Cd", "Cd", "Se", "Se", "Se", "Se", "Cd", "Cd", "Cd", "Cd", "Te", "Te", "Te", "Te", "Cd", "Cd", "Cd", "Cd", "Se", "Se", "Se", "Se", "Cd", "Cd", "Cd", "Cd", "Te", "Te", "Te", "Te", "Cd", "Cd", "Cd", "Cd", "Se", "Se", "Se", "Se", "Cd", "Cd", "Cd", "Cd", "Te", "Te", "Te", "Te", "Cd", "Cd", "Cd", "Cd", "Se", "Se", "Se", "Se", "Cd", "Cd", "Cd", "Cd", "Cd", "Te", "Te", "Te", "Ir", "Ir", "Ir", "Ir", "Ir", "Ir", "Ir", "Ir", "Ir", "Ir", "V", "V", "V", "V", "V", "V", "V", "V", "V", "V", "Ir", "Ir", "Ir", "Ir", "Ir", "Ir", "Ir", "Ir", "Ir", "Ir", "V", "V", "V", "V", "V", "V", "V", "V", "V", "V", "Ir", "Ir", "Ir", "Ir", "Ir", "Ir", "Ir", "Ir", "Ir", "Ir", "V", "V", "V", "V", "V", "V", "V", "V", "V", "V"], "cartesian_positions_angstrom": [[-7.175, 9.917, -17.778], [-1.828, 8.075, -17.773], [-4.503, 8.996, -17.736], [-0.905, 1.819, -17.735], [0.901, 7.171, -17.736], [-2.673, 5.379, -17.514], [2.671, 3.61, -17.513], [-0.001, 4.495, -17.512], [-3.622, 11.703, -17.373], [-5.38, 6.287, -17.371], [-0.013, 0.211, -16.06], [0.014, 8.778, -16.057], [-2.774, 9.752, -15.875], [-6.235, 8.232, -15.875], [-5.584, 10.634, -15.843], [-3.421, 7.348, -15.844], [1.764, 5.436, -15.815], [-1.767, 3.546, -15.812], [-0.981, 6.209, -15.797], [0.973, 2.777, -15.796], [3.039, 3.707, -14.332], [-3.04, 5.281, -14.328], [-1.477, 8.203, -14.252], [-7.529, 9.787, -14.25], [-4.502, 8.995, -14.214], [-0.0, 4.496, -14.197], [-2.24, 11.24, -13.367], [2.254, 6.742, -13.282], [-2.263, 6.65, -11.927], [2.252, 2.36, -11.93], [-4.811, 6.755, -10.998], [-4.199, 11.256, -11.003], [-0.291, 2.275, -10.973], [0.283, 6.734, -10.976], [-8.989, 9.004, -9.286], [-4.518, 4.502, -9.285], [-4.504, 9.008, -9.283], [-0.003, 4.506, -9.234], [-2.26, 8.981, -7.817], [-6.749, 9.022, -7.817], [2.26, 4.482, -7.815], [-2.268, 4.52, -7.815], [-2.25, 6.751, -6.324], [-2.25, 11.252, -6.324], [-6.75, 11.252, -6.324], [2.25, 6.751, -6.324], [0.0, 6.751, -4.631], [-4.5, 6.751, -4.631], [-4.5, 11.252, -4.631], [0.0, 2.25, -4.631], [0.0, 9.002, -2.94], [-4.5, 9.002, -2.94], [0.0, 0.0, -2.94], [0.0, 4.501, -2.94], [-2.25, 9.002, -1.47], [-6.75, 9.002, -1.47], [2.25, 4.501, -1.47], [-2.25, 4.501, -1.47], [-2.25, 6.751, 0.0], [-2.25, 11.252, 0.0], [-6.75, 11.252, 0.0], [2.25, 6.751, 0.0], [0.0, 6.751, 1.693], [-4.5, 6.751, 1.693], [-4.5, 11.252, 1.693], [0.0, 2.25, 1.693], [0.0, 9.002, 3.384], [-4.5, 9.002, 3.384], [0.0, 0.0, 3.384], [0.0, 4.501, 3.384], [-2.25, 9.002, 4.854], [-6.75, 9.002, 4.854], [2.25, 4.501, 4.854], [-2.25, 4.501, 4.854], [-2.25, 6.751, 6.324], [-2.25, 11.252, 6.324], [-6.75, 11.252, 6.324], [2.25, 6.751, 6.324], [0.019, 6.652, 8.074], [-4.486, 6.683, 7.979], [-4.498, 11.152, 7.998], [-0.031, 2.25, 8.003], [-8.994, 8.93, 9.605], [-4.444, 4.451, 9.702], [-4.329, 8.849, 9.742], [-0.034, 4.373, 9.829], [-6.704, 9.475, 10.781], [-2.127, 9.094, 11.17], [2.267, 4.526, 11.295], [-2.281, 4.791, 11.348], [-1.778, 7.134, 12.88], [-7.305, 8.842, 13.098], [0.591, 5.386, 13.228], [-3.2, 3.697, 13.551], [3.13, 3.63, 13.613], [-0.263, 2.493, 13.784], [-4.978, 6.443, 13.782], [-4.006, 9.905, 13.817], [-3.16, 7.744, 15.35], [-0.438, 6.814, 15.345], [-5.802, 8.576, 15.395], [0.468, 0.48, 15.42], [2.304, 5.905, 15.424], [-1.321, 4.078, 15.764], [-2.227, 10.412, 15.768], [1.365, 3.192, 15.79], [-4.035, 5.051, 15.81], [-4.929, 11.284, 15.837], [1.292, 7.497, 17.116], [0.509, 5.208, 17.118], [-2.143, 6.122, 17.116], [-1.374, 8.398, 17.131], [-6.81, 10.19, 17.167], [3.239, 4.337, 17.17], [-7.555, 7.896, 17.191], [-0.492, 2.106, 17.192], [-4.094, 9.28, 17.198], [-4.837, 7.042, 17.201], [1.378, 3.22, 18.687], [-4.934, 11.314, 18.698], [-1.339, 4.119, 18.688], [-4.013, 5.003, 18.683], [-2.213, 10.402, 18.674], [0.478, 0.511, 19.118], [-5.822, 8.612, 19.121], [2.263, 5.917, 19.098], [-0.425, 6.81, 19.083], [-3.105, 7.706, 19.102], [3.088, 3.884, 20.559], [-3.194, 11.967, 20.562], [0.383, 4.784, 20.558], [-2.3, 5.674, 20.565], [-4.984, 6.571, 20.562], [-0.365, 2.55, 20.558], [-6.647, 10.652, 20.565], [-3.062, 3.445, 20.564], [-1.234, 8.843, 20.562], [-3.928, 9.737, 20.563], [0.474, 0.511, 22.017], [-5.813, 8.611, 22.028], [2.262, 5.914, 22.029], [-0.433, 6.813, 22.044], [-3.111, 7.709, 22.044], [-4.919, 11.312, 22.477], [-2.206, 10.412, 22.487], [1.372, 3.214, 22.477], [-1.337, 4.112, 22.49], [-4.021, 5.011, 22.495], [-6.778, 10.192, 23.906], [-4.073, 9.299, 23.931], [-0.486, 2.094, 23.903], [1.267, 7.487, 23.939], [-1.405, 8.39, 23.974], [3.23, 4.331, 23.906], [-7.562, 7.928, 23.902], [0.526, 5.225, 23.933], [-2.144, 6.135, 23.975], [-4.815, 7.037, 23.936]]}, "structure_relaxed_in_r2scan": {"lattice_angstrom": [[4.5, 4.501, 0.0], [-9.0, 9.002, 0.0], [0.48, -3.981, 43.255]], "species": ["Ir", "Ir", "Ir", "Ir", "Ir", "Ir", "Ir", "Ir", "Ir", "Ir", "V", "V", "V", "V", "V", "V", "V", "V", "V", "V", "Se", "Se", "Se", "Se", "Se", "Se", "Cd", "Cd", "Cd", "Cd", "Te", "Te", "Te", "Te", "Cd", "Cd", "Cd", "Cd", "Se", "Se", "Se", "Se", "Cd", "Cd", "Cd", "Cd", "Te", "Te", "Te", "Te", "Cd", "Cd", "Cd", "Cd", "Se", "Se", "Se", "Se", "Cd", "Cd", "Cd", "Cd", "Te", "Te", "Te", "Te", "Cd", "Cd", "Cd", "Cd", "Se", "Se", "Se", "Se", "Cd", "Cd", "Cd", "Cd", "Te", "Te", "Te", "Te", "Cd", "Cd", "Cd", "Cd", "Se", "Se", "Se", "Se", "Cd", "Cd", "Cd", "Cd", "Cd", "Te", "Te", "Te", "Ir", "Ir", "Ir", "Ir", "Ir", "Ir", "Ir", "Ir", "Ir", "Ir", "V", "V", "V", "V", "V", "V", "V", "V", "V", "V", "Ir", "Ir", "Ir", "Ir", "Ir", "Ir", "Ir", "Ir", "Ir", "Ir", "V", "V", "V", "V", "V", "V", "V", "V", "V", "V", "Ir", "Ir", "Ir", "Ir", "Ir", "Ir", "Ir", "Ir", "Ir", "Ir", "V", "V", "V", "V", "V", "V", "V", "V", "V", "V"], "cartesian_positions_angstrom": [[-7.175, 9.912, -17.744], [-1.831, 8.071, -17.742], [-4.503, 8.992, -17.738], [-0.9, 1.814, -17.59], [0.894, 7.168, -17.587], [-2.67, 5.384, -17.512], [2.665, 3.598, -17.514], [-0.003, 4.491, -17.499], [-3.615, 11.677, -17.375], [-5.39, 6.307, -17.373], [0.031, 0.097, -16.076], [-0.037, 8.888, -16.074], [-2.778, 9.766, -15.883], [-6.229, 8.219, -15.883], [-5.568, 10.624, -15.85], [-3.438, 7.36, -15.85], [1.722, 5.349, -15.847], [-1.728, 3.633, -15.846], [-1.032, 6.205, -15.799], [1.026, 2.777, -15.801], [3.037, 3.682, -14.331], [-3.042, 5.301, -14.329], [-1.466, 8.2, -14.268], [-7.54, 9.785, -14.269], [-4.503, 8.992, -14.213], [-0.003, 4.49, -14.178], [-2.253, 11.244, -13.428], [2.247, 6.742, -13.35], [-2.256, 6.632, -11.937], [2.251, 2.357, -11.938], [-4.808, 6.758, -10.988], [-4.197, 11.237, -10.989], [-0.296, 2.259, -10.97], [0.292, 6.734, -10.97], [-8.987, 8.988, -9.277], [-4.516, 4.507, -9.277], [-4.501, 8.998, -9.262], [-0.001, 4.497, -9.229], [-2.253, 8.981, -7.801], [-6.75, 9.02, -7.801], [2.263, 4.48, -7.803], [-2.265, 4.52, -7.803], [-2.25, 6.751, -6.324], [-2.25, 11.252, -6.324], [-6.75, 11.252, -6.324], [2.25, 6.751, -6.324], [0.0, 6.751, -4.631], [-4.5, 6.751, -4.631], [-4.5, 11.252, -4.631], [0.0, 2.25, -4.631], [0.0, 9.002, -2.94], [-4.5, 9.002, -2.94], [0.0, 0.0, -2.94], [0.0, 4.501, -2.94], [-2.25, 9.002, -1.47], [-6.75, 9.002, -1.47], [2.25, 4.501, -1.47], [-2.25, 4.501, -1.47], [-2.25, 6.751, 0.0], [-2.25, 11.252, 0.0], [-6.75, 11.252, 0.0], [2.25, 6.751, 0.0], [0.0, 6.751, 1.693], [-4.5, 6.751, 1.693], [-4.5, 11.252, 1.693], [0.0, 2.25, 1.693], [0.0, 9.002, 3.384], [-4.5, 9.002, 3.384], [0.0, 0.0, 3.384], [0.0, 4.501, 3.384], [-2.25, 9.002, 4.854], [-6.75, 9.002, 4.854], [2.25, 4.501, 4.854], [-2.25, 4.501, 4.854], [-2.25, 6.751, 6.324], [-2.25, 11.252, 6.324], [-6.75, 11.252, 6.324], [2.25, 6.751, 6.324], [0.022, 6.632, 8.056], [-4.486, 6.683, 7.969], [-4.499, 11.14, 7.993], [-0.03, 2.242, 7.993], [-8.976, 8.915, 9.593], [-4.419, 4.434, 9.668], [-4.344, 8.836, 9.75], [-0.018, 4.359, 9.824], [-6.712, 9.498, 10.788], [-2.109, 9.131, 11.105], [2.286, 4.587, 11.257], [-2.266, 4.819, 11.318], [-1.808, 7.204, 12.866], [-7.28, 8.838, 13.124], [0.533, 5.431, 13.17], [-3.174, 3.712, 13.558], [3.095, 3.65, 13.622], [-0.213, 2.518, 13.769], [-4.945, 6.448, 13.805], [-4.03, 9.914, 13.838], [-3.15, 7.756, 15.37], [-0.414, 6.818, 15.39], [-5.793, 8.582, 15.428], [0.457, 0.486, 15.464], [2.303, 5.91, 15.435], [-1.314, 4.077, 15.782], [-2.218, 10.417, 15.785], [1.356, 3.18, 15.84], [-4.007, 5.055, 15.841], [-4.951, 11.291, 15.854], [1.282, 7.507, 17.164], [0.539, 5.217, 17.12], [-2.116, 6.125, 17.141], [-1.36, 8.382, 17.137], [-6.808, 10.194, 17.201], [3.234, 4.317, 17.193], [-7.577, 7.909, 17.192], [-0.526, 2.108, 17.238], [-4.073, 9.285, 17.224], [-4.835, 7.046, 17.233], [1.371, 3.214, 18.71], [-4.927, 11.307, 18.714], [-1.327, 4.127, 18.697], [-4.016, 5.011, 18.704], [-2.21, 10.41, 18.698], [0.469, 0.505, 19.119], [-5.824, 8.613, 19.115], [2.265, 5.913, 19.105], [-0.421, 6.811, 19.106], [-3.107, 7.712, 19.11], [3.083, 3.864, 20.575], [-3.2, 11.962, 20.577], [0.376, 4.772, 20.577], [-2.307, 5.669, 20.573], [-4.993, 6.565, 20.574], [-0.351, 2.557, 20.57], [-6.645, 10.655, 20.575], [-3.047, 3.454, 20.57], [-1.223, 8.853, 20.577], [-3.926, 9.753, 20.576], [0.473, 0.509, 22.027], [-5.813, 8.616, 22.037], [2.265, 5.905, 22.036], [-0.428, 6.808, 22.057], [-3.113, 7.714, 22.053], [-4.922, 11.314, 22.513], [-2.211, 10.418, 22.5], [1.373, 3.207, 22.514], [-1.333, 4.104, 22.501], [-4.02, 5.011, 22.501], [-6.783, 10.177, 23.909], [-4.083, 9.298, 23.923], [-0.491, 2.078, 23.902], [1.262, 7.467, 23.933], [-1.414, 8.386, 23.951], [3.235, 4.346, 23.909], [-7.557, 7.943, 23.901], [0.537, 5.223, 23.926], [-2.129, 6.137, 23.952], [-4.806, 7.055, 23.932]]}}], "notes_on_the_results": {"notes": ["in cell 1 the two interfaces together are rich in the semiconductor's anions, as the search could choose among a face's endings and add atoms; a real contact with fewer to draw on could have another barrier", "at electron barriers under 0.14 eV the Fermi level is inside r²SCAN's own conduction band, whose electrons may hold the barrier up", "the search could add or remove atoms at the chemical potentials given, as if from a reservoir, and the interface energy includes what that gained; had the two crystals been their only source, with pure elements left over or the alloy's proportions shifted, the same cells would give 1.59 J/m², or less if those elements reacted in turn", "along (001) this ordered alloy is a stack of pure planes, and the search tried only three of each face's four endings, so which parent compound's layer meets the contact, and a surplus of up to a plane, may come from that limit or from only a slight preference"]}, "run_times": ["structure search with the learned potential PET-MAD, 3 runs (158 to 167 atoms): 826 to 942 s each on 16 vCPUs (AMD EPYC).", "r²SCAN relaxation in our DFT code (158 atoms): 685 s on 16 vCPUs (Intel Xeon).", "r²SCAN single point in our DFT code (158 atoms): 313 s on 60 vCPUs (AMD EPYC)."]}